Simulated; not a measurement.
{"formula": "SrMo6Se4S4", "space_group": "P1", "property": "relaxed structure and formation energy", "method": {"name": "r²SCAN", "program": "dft", "known_error": "On compounds other than oxides and halides in our tests, it missed measured formation enthalpies by 0.06 eV per atom and volumes by 1.6% on average. Its competing phases and elements may have used any of our builds. Put on one zero, their energies agreed within 0.13 meV per atom in nine of ten, but about one magnetic run in fifty ended in another state."}, "notes": ["A learned potential took the relaxation's first steps, and DFT finished it. No distortion of lower symmetry was looked for, except any that an order of spins or orbitals brings, so the crystal may be unstable against one.", "The hull is built from a list of measured and predicted phases of these elements, in the same method. Most of those were relaxed by a learned potential and then loosely by DFT, which in a few left the potential's cell as it was.", "In our tests the cohesive energies of 22 transition metals missed by 0.4 eV per atom on average, and a compound carries its elements' errors in proportion.", "A label such as Mo1 counts that element's sites, in the structure's order.", "Our list of phases has no other structure of this formula, so none was compared."], "caution": "Some of these results are doubtful; see the notes after them.", "values": {"formation_energy_eV_per_atom": -0.963, "energy_above_hull_meV_per_atom": 0, "cohesive_energy_eV_per_atom": 4.8, "band_gap_eV": 0.0, "states_at_fermi_level_per_eV_per_atom": 0.2, "unenhanced_sommerfeld_coefficient_mJ_per_K2_per_mol_of_atoms": 0.47, "density_g_per_cm3": 5.94, "volume_Å3_per_atom": 20.63, "magnetic_order": "none", "dimensions_of_bonding": 3, "is_polar": true, "nearest_neighbours_Å": {"Mo–S": 2.37, "Mo–Se": 2.56, "Sr–S": 2.89}, "neighbours": {"Sr": "4 S at 2.89 to 3.23 Å and 4 Se at 3.13 to 3.44 Å [SrS₄Se₄ cube]", "Mo1, Mo3 and Mo5": "2 S at 2.38 to 2.65 Å, 3 Se at 2.57 to 2.75 Å and 4 Mo at 2.61 to 2.74 Å", "Mo2": "2 S at 2.46 and 2.51 Å, 3 Se (1 at 2.59, 1 at 2.66 and 1 at 2.76 Å) and 4 Mo (2 at 2.63, 1 at 2.66 and 1 at 2.67 Å)", "Mo4": "3 S (1 at 2.37, 1 at 2.48 and 1 at 2.69 Å), 2 Se at 2.58 and 2.65 Å and 4 Mo (1 at 2.63, 1 at 2.67 and 2 at 2.72 Å)", "Mo6": "3 S (1 at 2.38, 1 at 2.46 and 1 at 2.49 Å), 2 Se at 2.56 and 2.69 Å and 4 Mo at 2.61 to 2.72 Å", "Se1, Se3 and Se4": "4 Mo at 2.56 to 2.75 Å and 1 Sr at 3.13 to 3.26 Å", "Se2": "4 Mo at 2.57 to 2.76 Å and 1 Sr at 3.44 Å", "S1 and S3": "3 Mo at 2.37 to 2.46 Å and 1 Sr at 2.89 to 2.95 Å", "S2 and S4": "4 Mo at 2.46 to 2.69 Å and 1 Sr at 3.17 to 3.23 Å"}, "lowest_mixture_of_other_formulas": [{"formula": "SrMo6S8", "space_group": "P-1", "share_of_atoms": 0.5, "formation_energy_eV_per_atom": -1.054, "structure_is_from": "the Materials Project"}, {"formula": "SrMo6Se8", "space_group": "R-3", "share_of_atoms": 0.5, "formation_energy_eV_per_atom": -0.852, "structure_is_by_analogy": true}], "energy_above_that_mixture_meV_per_atom": -10}, "structure": {"cell": {"a": 6.798, "b": 6.747, "c": 6.751, "alpha": 91.43, "beta": 89.99, "gamma": 91.03}, "sites": [["Sr", "1a", 0, 0, 0], ["Mo", "1a", 0.2516, 0.4013, 0.4433], ["Mo", "1a", 0.4427, 0.546, 0.7541], ["Mo", "1a", 0.4653, 0.7489, 0.4205], ["Mo", "1a", 0.5783, 0.2229, 0.5799], ["Mo", "1a", 0.599, 0.4277, 0.2478], ["Mo", "1a", 0.7824, 0.5723, 0.5609], ["Se", "1a", 0.1436, 0.733, 0.6195], ["Se", "1a", 0.2715, 0.5961, 0.1217], ["Se", "1a", 0.3931, 0.1007, 0.252], ["Se", "1a", 0.7672, 0.3757, 0.8806], ["S", "1a", 0.2687, 0.2238, 0.7422], ["S", "1a", 0.639, 0.8632, 0.7285], ["S", "1a", 0.7754, 0.7454, 0.2582], ["S", "1a", 0.888, 0.2612, 0.3891]], "relaxed_in": "r²SCAN", "before_relaxation": {"source": "a guess, made by putting other elements into another crystal's structure, and relaxing or resizing it with learned potentials", "space_group": "P1", "cell": {"a": 6.743, "b": 6.75, "c": 6.824, "alpha": 90.88, "beta": 90.34, "gamma": 90.28}, "sites": [["Sr", "1a", 0, 0, 0], ["Mo", "1a", 0.257, 0.4027, 0.4427], ["Mo", "1a", 0.4389, 0.5481, 0.7534], ["Mo", "1a", 0.4599, 0.7462, 0.4179], ["Mo", "1a", 0.5785, 0.2273, 0.5795], ["Mo", "1a", 0.6005, 0.4297, 0.2456], ["Mo", "1a", 0.7775, 0.574, 0.557], ["Se", "1a", 0.1404, 0.7444, 0.6173], ["Se", "1a", 0.2637, 0.601, 0.1204], ["Se", "1a", 0.3995, 0.1057, 0.2441], ["Se", "1a", 0.7703, 0.38, 0.8793], ["S", "1a", 0.2672, 0.2333, 0.7495], ["S", "1a", 0.6328, 0.8635, 0.7285], ["S", "1a", 0.7718, 0.7433, 0.25], ["S", "1a", 0.8891, 0.2579, 0.388]]}}, "notes_on_the_results": {"notes": ["The states at the Fermi level are averaged over about 0.1 eV. Its bands overlap so little that this average may be what gives it most of them, so they and the Sommerfeld coefficient are only rough.", "Through its 4 Se and 4 S, Sr shares edges with 6 Mo, and corners with 18 Mo. Through their 3 Se and 2 S, Mo1 to Mo3 and Mo5 each share edges with 1 Sr and 5 Mo, and corners with 3 Sr and 4 Mo (Mo–S/Se–Mo 122 to 139°). Through their 2 Se and 3 S, Mo4 and Mo6 each share edges with 1 Sr and 5 Mo, and corners with 3 Sr and 4 Mo (Mo–S/Se–Mo 123 to 139°).", "The formation energy is relative to fcc Sr (ferromagnetic in r²SCAN, unlike the real metal; the moments lower that metal by about 8 meV per Sr atom), bcc Mo, trigonal Se and orthorhombic S₈.", "The relaxed crystal is itself among the listed phases, one built by analogy with a form of LaMo₆Se₄S₄.", "No lower state came from starting with parallel or opposed spins.", "It has no gap, as the valence and conduction bands overlap, by at least 0.07 eV.", "Its bands, in r²SCAN, touch or overlap only slightly, and that functional can close a real gap."]}, "run_times": {"relaxation_and_ground_state": ["The learned potential PET-MAD, first guess at the structure, which DFT may not use (15 atoms): 24 s on 4 vCPUs (AMD EPYC).", "r²SCAN single point, 12 runs: from 13 s (15 atoms, 108 k-points, light settings) to 72 s (30 atoms, 60 k-points, spin-polarised, light settings) on 16 vCPUs (AMD EPYC), summing to 6.7 min.", "r²SCAN relaxation (15 atoms, 128 k-points, 9 steps): 47 s on 16 vCPUs (AMD EPYC).", "r²SCAN single point with band energies, 3 runs (15 atoms, 144 k-points): from 21 s (bands at 15 k-points) to 57 s (bands at 392 k-points) on 16 vCPUs (AMD EPYC), summing to 1.7 min.", "Together these used 2.5 vCPU-hours."]}}